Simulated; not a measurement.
{"reaction": "SnH3(NHtBu) → SnH3(NH2) + Me2C=CH2", "what": "Loss of an alkene from NHtBu in (tert-butylamido)trihydridotin, in the gas", "ligands": {"NHtBu": "tert-butylamido", "NH2": "amido"}, "about": "Each species is calculated as one uncharged molecule in vacuum, in its lowest form found, whatever its form in a real solid, liquid or vapour. Molecules are chosen to fill series, and some have never been made.", "series": ["Loss of an alkene from NHtBu in MH3(NHtBu), in the gas", "Loss of an alkene from X in SnH3X, in the gas", "Loss of an alkene from NHtBu in Sn(NHtBu)Z3, in the gas"], "method": {"program": "The DFT code, in Gaussian basis sets, with all electrons and scalar relativity (X2C).", "structures": "Shapes, conformers and spins were searched with the learned potential OrbMol-v2. The lowest few of each spin were then relaxed in PBE0-D3(BJ), which also gave the harmonic vibrations. That used x2c-TZVPPall on C and H, and the energies' basis on other atoms.", "energies": "Single points on those structures, each with a search for lower electronic states, in x2c-TZVPPall (quadruple zeta from K on) with added diffuse functions, and with no counterpoise correction. Open shells are unrestricted, and so is a singlet where that lowers it. Each species has the spin that is lowest in ωB97M-V, which is the main method. ωB97M(2) is a double hybrid.", "CCSD(T)": "On restricted Hartree–Fock orbitals, in x2c-TZVPPall, plus MP2's change on going to x2c-QZVPPall with added diffuse functions. Hf to Hg instead have cc-pwCVTZ-PP and cc-pwCVQZ-PP, with core potentials. The valence is correlated, with any shells just under it, and the rest is frozen. It isn't extrapolated to a complete basis.", "thermal_terms": "An ideal gas at 1 bar, of rigid rotors with PBE0-D3(BJ)'s unscaled harmonic vibrations. The entropy of modes under about 100 cm⁻¹ is damped by Grimme's formula. Only one conformer counts, so entropies and free energies of floppy molecules are rough. All the methods share these terms, and the spin–orbit shift.", "charges_and_bond_orders": "Intrinsic charges and spin populations come from the DFT code's own form of intrinsic atomic orbitals, and bond orders are Wiberg–Mayer indices in similar orbitals.", "spin_orbit_coupling": "Its shift is that of self-consistent two-component PBE0, in a triple-zeta basis with spin–orbit core potentials on heavy atoms. A light degenerate radical has its first-order lowering instead, and a free F, Cl or Br atom has its hydride's shift plus that lowering (an atom's from the DFT code's built-in PBE atom)."}, "check_against_measurements": "This kind of step is unchecked, as the check had no such case. On 16 measured enthalpies of reductive elimination (of H2, CH4, SiH4 or a halogen, mostly from groups 13 and 14), ωB97M-V is off by a mean of 11 kJ/mol (3.7%), and passes the marks that were set beforehand.", "check_of_the_search": "Of 139 random reactions that were searched again, with 2.5 times the effort and other random starts, 0 of 263 species and 2 of 32 saddles came out over 4 kJ/mol lower. The largest fall in a barrier was 41 kJ/mol (13%). The reaction enthalpies moved by a mean of 0.1 kJ/mol (0.04%). That leaves out 1 whose repeat hadn't ended.", "products_less_reactants": {"enthalpy_at_298_K_kJ_per_mol": {"ωB97M-V": 62.5, "PBE0-D3(BJ)": 67.7, "r²SCAN-D4": 60.8, "ωB97M(2)": 65.7, "CCSD(T)": 63.5}, "agreement": "The 5 values agree on its sign. They span 7 kJ/mol, or 11% of ωB97M-V's.", "its_parts_kJ_per_mol": {"ωB97M-V electronic energy": 71.8, "spin–orbit shift": 0.0, "PBE0-D3(BJ) zero-point energy": -12.8, "heating to 298 K": 3.5}, "PBE0-D3(BJ)_entropy_at_298_K_J_per_mol_K": 178, "ωB97M-V_Gibbs_energy_at_1_bar_kJ_per_mol": {"298 K": 9, "500 K": -28, "700 K": -64}, "D3(BJ)_dispersion's_part_of_PBE0's_value_kJ_per_mol": 15.8}, "barrier": {"path": "One step, in the reactant's spin, in which a hydrogen moves from the alkyl group's second carbon to the ligand's donor atom, whose bond to that group breaks. No other mechanism was searched, and one may be faster.", "search": "It's the lowest found in 16 tries with the learned potential OrbMol-v2, refined in PBE0-D3(BJ). Only the potential's own saddle, which lies close by, was followed downhill to both sides.", "check_against_measurements": "This kind of step is unchecked, as the check had no such case. A check on 9 measured activation energies (of β-hydride elimination from alkyls of B, Al and Ga, and of the decay of SiH4, Si2H6 and GeH4) missed its marks, as only 5 gave a saddle in PBE0. With ωB97M-V added for such saddles, 9 of the same cases give one, and ωB97M-V is off by a mean of 10 kJ/mol (6.3%), and most on Si2H6, whose saddle lies under its products. Its changes between like molecules are 83% off, and too few are clear for a verdict.", "from_the_separate_reactants_to_the_saddle_without_tunnelling": {"enthalpy_at_298_K_kJ_per_mol": {"ωB97M-V": 273.6, "PBE0-D3(BJ)": 258.9, "r²SCAN-D4": 251.5, "ωB97M(2)": 275.6, "CCSD(T)": 272.9}, "agreement": "The 5 values agree on its sign. They span 24 kJ/mol, or 9% of ωB97M-V's.", "its_parts_kJ_per_mol": {"ωB97M-V electronic energy": 290.2, "spin–orbit shift": -0.1, "PBE0-D3(BJ) zero-point energy": -16.8, "heating to 298 K": 0.2}, "PBE0-D3(BJ)_entropy_at_298_K_J_per_mol_K": 2, "ωB97M-V_Gibbs_energy_at_1_bar_kJ_per_mol": {"298 K": 273, "500 K": 273, "700 K": 272}, "D3(BJ)_dispersion's_part_of_PBE0's_value_kJ_per_mol": -0.9}, "saddle_in_PBE0-D3(BJ)": {"imaginary_wavenumber_cm⁻¹": 1092, "breaking": [{"bond": "C–H", "length_Å": 1.711, "order": 0.27}, {"bond": "N–C", "length_Å": 1.596, "order": 0.81}], "forming": [{"bond": "N–H", "length_Å": 1.136, "order": 0.59}], "moving_hydrogen's_intrinsic_charge_e": 0.29, "centre's_intrinsic_charge_e": 0.74, "atoms_Å": "Sn 0.000 0.000 0.000; H -1.053 -1.058 0.829; H 1.624 -0.518 0.093; H -0.492 0.236 -1.610; C 1.996 3.022 1.670; C 0.878 3.122 0.649; C 1.395 2.973 -0.768; C -0.098 4.231 0.809; N -0.138 1.917 0.909; H 2.537 2.072 1.616; H 2.713 3.825 1.495; H 1.606 3.145 2.683; H 1.973 2.054 -0.916; H 2.053 3.812 -0.993; H 0.572 2.994 -1.484; H -0.180 4.907 -0.039; H -0.917 2.730 0.763; H -0.051 4.754 1.762; H -0.159 1.790 1.922"}}, "rates": {"method": "Transition-state theory for this one path, with no tunnelling or recrossing. It's capped where the step or its reverse would outrun the collisions of hard spheres 5 Å across. It's the forward rate alone, in the high-pressure limit, so a small molecule at a reactor's pressure can be far slower, and a surface far faster. The rates aren't checked against measurements, and an error of 10 kJ/mol changes one 8-fold at 300 °C. The methods share their entropies, whose error can be tenfold too, and isn't in the spread.", "200 °C": {"log10_of_the_rate_per_s": {"ωB97M-V": -17.1, "PBE0-D3(BJ)": -15.5, "r²SCAN-D4": -14.7, "ωB97M(2)": -17.3, "CCSD(T)": -17.1}, "spread_across_methods_in_powers_of_ten": 2.7, "in_ωB97M-V": {"set_by": "the saddle", "ΔH_kJ_per_mol": 274, "log10_of_the_prefactor_of_exp(−ΔH/RT)_per_s": 13.1}}, "300 °C": {"log10_of_the_rate_per_s": {"ωB97M-V": -11.8, "PBE0-D3(BJ)": -10.4, "r²SCAN-D4": -9.8, "ωB97M(2)": -12.0, "CCSD(T)": -11.7}, "spread_across_methods_in_powers_of_ten": 2.2, "in_ωB97M-V": {"set_by": "the saddle", "ΔH_kJ_per_mol": 274, "log10_of_the_prefactor_of_exp(−ΔH/RT)_per_s": 13.2}}, "400 °C": {"log10_of_the_rate_per_s": {"ωB97M-V": -8.0, "PBE0-D3(BJ)": -6.9, "r²SCAN-D4": -6.3, "ωB97M(2)": -8.2, "CCSD(T)": -7.9}, "spread_across_methods_in_powers_of_ten": 1.9, "in_ωB97M-V": {"set_by": "the saddle", "ΔH_kJ_per_mol": 274, "log10_of_the_prefactor_of_exp(−ΔH/RT)_per_s": 13.3}}}, "species": [{"species": "SnH3(NHtBu)", "name": "(tert-butylamido)trihydridotin", "formula": "C4H13NSn", "spin": "singlet", "starts_relaxed": {"by the learned potential": 24, "by DFT, until clearly higher": 1}, "in_PBE0-D3(BJ)": {"bonds_to_the_centre": [{"ligand": "H", "count": 2, "distances_Å": {"Sn–H": 1.708}, "bond_order": 0.95, "relaxed_force_constant_N_per_m": 220, "ligand's_intrinsic_charge_e": -0.14}, {"ligand": "H", "count": 1, "distances_Å": {"Sn–H": 1.719}, "bond_order": 0.9, "relaxed_force_constant_N_per_m": 208, "ligand's_intrinsic_charge_e": -0.17}, {"ligand": "NHtBu", "count": 1, "distances_Å": {"Sn–N": 2.032}, "bond_order": 0.86, "relaxed_force_constant_N_per_m": 262, "ligand's_intrinsic_charge_e": -0.35}], "angles_degrees": {"H–Sn–H": [109, 111], "H–Sn–N": [104, 108, 113]}, "centre's_charge_e": {"intrinsic": 0.81, "Bader": 1.59}, "dipole_moment_D": 0.76, "highest_filled_level_eV": -6.46, "orbital_gap_eV": 6.14, "zero_point_energy_kJ_per_mol": 414.7, "entropy_at_298_K_J_per_mol_K": 401, "strongest_harmonic_infrared_bands_[cm⁻¹,km/mol]": [[680, 120], [698, 138], [1255, 105], [1896, 167], [1945, 285]], "atoms_Å": "Sn 0.000 0.000 0.000; H -1.150 -0.958 0.823; H 1.593 -0.546 0.340; H -0.256 -0.035 -1.688; C 1.781 2.813 1.522; C 0.620 2.972 0.539; C 1.156 2.990 -0.886; C -0.108 4.284 0.822; N -0.357 1.889 0.657; H 2.314 1.876 1.344; H 2.498 3.633 1.431; H 1.411 2.802 2.550; H 1.727 2.083 -1.109; H 1.828 3.837 -1.034; H 0.336 3.066 -1.603; H -0.927 4.421 0.115; H 0.571 5.136 0.746; H -0.527 4.279 1.831; H -0.760 1.880 1.586"}}, {"species": "SnH3(NH2)", "name": "amidotrihydridotin", "formula": "H5NSn", "spin": "singlet", "starts_relaxed": {"by the learned potential": 24, "by DFT, until clearly higher": 3}, "in_PBE0-D3(BJ)": {"bonds_to_the_centre": [{"ligand": "H", "count": 2, "distances_Å": {"Sn–H": 1.706}, "bond_order": 0.94, "relaxed_force_constant_N_per_m": 222, "ligand's_intrinsic_charge_e": -0.15}, {"ligand": "H", "count": 1, "distances_Å": {"Sn–H": 1.718}, "bond_order": 0.9, "relaxed_force_constant_N_per_m": 211, "ligand's_intrinsic_charge_e": -0.17}, {"ligand": "NH2", "count": 1, "distances_Å": {"Sn–N": 2.036}, "bond_order": 0.87, "relaxed_force_constant_N_per_m": 259, "ligand's_intrinsic_charge_e": -0.38}], "angles_degrees": {"H–Sn–H": [110, 112], "H–Sn–N": [106, 113]}, "centre's_charge_e": {"intrinsic": 0.85, "Bader": 1.59}, "dipole_moment_D": 1.04, "highest_filled_level_eV": -7.26, "orbital_gap_eV": 6.73, "zero_point_energy_kJ_per_mol": 118.6, "entropy_at_298_K_J_per_mol_K": 290, "strongest_harmonic_infrared_bands_[cm⁻¹,km/mol]": [[558, 136], [637, 97], [717, 173], [1901, 192], [1955, 266]], "atoms_Å": "Sn 0.000 0.000 0.000; H -0.495 -1.134 -1.175; H 0.281 1.543 -0.672; H -1.182 0.109 1.242; N 1.809 -0.650 0.669; H 2.214 -0.038 1.366; H 1.769 -1.575 1.078"}}, {"species": "Me2C=CH2", "name": "isobutene", "formula": "C4H8", "smiles": "C=C(C)C", "spin": "singlet"}], "run_times": ["search over shapes, conformers and spins, with the learned potential OrbMol-v2, 3 runs (7 to 19 atoms): 18 to 121 s each on 4 vCPUs (AMD EPYC, Intel Xeon).", "PBE0-D3(BJ) relaxations and vibrations, in the DFT code (19 atoms): 193 s on 8 vCPUs (AMD EPYC).", "single points in four functionals, with PBE0's charges and bond orders, in the DFT code, 2 runs (19 atoms): 119 to 140 s each on 8 vCPUs (AMD EPYC).", "PBE0-D3(BJ) relaxations and vibrations, in the DFT code, 2 runs (7 to 12 atoms): 16 to 176 s each on 4 vCPUs (AMD EPYC).", "single points in four functionals, with PBE0's charges and bond orders, in the DFT code, 2 runs (7 to 12 atoms): 48 to 53 s each on 4 vCPUs (AMD EPYC).", "PBE0 single points without and with spin–orbit coupling, in the DFT code, 2 runs (19 atoms): 16 to 17 s each on 8 vCPUs (AMD EPYC).", "CCSD(T) in a triple-zeta basis, and MP2 in a quadruple-zeta one, in the DFT code, 2 runs (19 atoms): 265 to 266 s each on 16 vCPUs (AMD EPYC).", "PBE0 single points without and with spin–orbit coupling, in the DFT code, 2 runs (7 to 12 atoms): 4 to 6 s each on 4 vCPUs (AMD EPYC).", "CCSD(T) in a triple-zeta basis, and MP2 in a quadruple-zeta one, in the DFT code, 2 runs (7 to 12 atoms): 14 to 16 s each on 8 vCPUs (AMD EPYC).", "search for the saddle point, with the learned potential OrbMol-v2 (19 atoms): 343 s on 4 vCPUs (AMD EPYC).", "PBE0-D3(BJ) saddle search and vibrations, in the DFT code (19 atoms): 110 s on 8 vCPUs (AMD EPYC)."]}